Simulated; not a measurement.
{"formula": "Co3AuN", "space_group": "Pm-3m", "property": "magnetic ground state among collinear orders", "method": {"name": "r²SCAN", "program": "dft", "known_error": "On metals of V to Ni other than oxides and halides in our tests, it told rightly whether a magnet has a net moment or is an antiferromagnet in 82 of 96, made strong magnets' net moments 14% too large on average, and gave moments to 13 of 22 that have no magnetic order. Its competing phases and elements may have used any of our builds. Put on one zero, their energies agreed within 0.13 meV per atom in nine of ten, but about one magnetic run in fifty ended in another state."}, "notes": ["The moments are spins alone, and a site's is that within a sphere whose radius is about 0.4 of its atom's shortest bond.", "The values with spin–orbit coupling rest on a further run, with no atom moved and the spins started along c. All the others leave it out.", "Moments that are too large can reverse the polarisation's sign, as they do in iron.", "In our tests r²SCAN made most magnetic metals' net moments too large, a few by over half. A weak moment can be several times too large, and even a large one may not be real.", "r²SCAN puts the magnetic metals Cr, Fe and Co too low in energy beside many of their compounds, so this crystal's energy above the hull may be too high."], "caution": "Some of these results are doubtful; see the notes after them.", "values": {"magnetic_order": "ferromagnetic", "kind_of_order_is_decided_in_this_method": true, "net_moment_μB_per_formula_unit": 5.07, "magnetisation_T": 1.06, "site_moments_μB": {"Co": 1.62, "Au": 0.04, "N": 0.13}, "spin_polarisation_at_fermi_level_percent": -54, "with_spin_orbit": {"sizes_of_spin_moments_μB": {"Co": 1.63}, "net_spin_moment_μB_per_formula_unit": 5.12}, "without_it_on_the_same_k_points": {"sizes_of_spin_moments_μB": {"Co": 1.64}, "net_spin_moment_μB_per_formula_unit": 5.15}, "list_of_orders": [{"order": "parallel spins", "energy_meV_per_magnetic_atom": 0}, {"order": "spins opposed in 1/3 of the Co–Co pairs at 2.70 Å and 1/3 of the bridged Co–Co pairs at 3.82 Å", "energy_meV_per_magnetic_atom": 86}, {"order": "spins opposed in 1/4 of the Co–Co pairs at 2.70 Å and half of the bridged Co–Co pairs at 3.82 Å", "energy_meV_per_magnetic_atom": 93}, {"order": "spins opposed in half of the Co–Co pairs at 2.70 Å and all of the bridged Co–Co pairs at 3.82 Å", "energy_meV_per_magnetic_atom": 172}]}, "structure": {"cell": {"a": 3.825}, "sites": [["Co", "3c", 0, 0.5, 0.5], ["Au", "1a", 0, 0, 0], ["N", "1b", 0.5, 0.5, 0.5]], "relaxed_in": "r²SCAN", "starting_structure": "a calculated one from the Alexandria database"}, "ground_state": {"method": "r²SCAN", "program": "dft", "energy_above_hull_meV_per_atom": 23}, "notes_on_the_results": {"notes": ["By their coarse meshes of k-points, the list's energies can be several meV off.", "The polarisation is averaged over about 0.1 eV, and is negative since it favours the minority spin.", "The pairs that N bridges at over 140° are Co–N–Co at 3.82 Å (180°).", "This is the lowest state found from seven collinear starts. The list's distances and energies, per Co, are from rougher runs with fewer k-points, on the structure relaxed from parallel spins. With the two compared states relaxed and with the full k-points, the best other state lies 65 meV per Co higher. The list leaves out further states, from +164 up."]}}